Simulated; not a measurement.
{"formula": "Sc2Mn2Ge2C", "space_group": "I4/mmm", "property": "relaxed structure and formation energy", "method": {"name": "r²SCAN", "program": "dft", "known_error": "On magnetic metals in our tests, it missed measured formation enthalpies by 0.08 eV per atom and volumes by 2% on average. Its competing phases and elements may have used any of our builds. Put on one zero, their energies agreed within 0.13 meV per atom in nine of ten, but about one magnetic run in fifty ended in another state."}, "notes": ["A learned potential took the relaxation's first steps, and DFT finished it. No distortion of lower symmetry was looked for, except any that an order of spins or orbitals brings, so the crystal may be unstable against one.", "The hull is built from a list of measured and predicted phases of these elements, in the same method. Most of those were relaxed by a learned potential and then loosely by DFT, which in a few left the potential's cell as it was.", "In our tests the cohesive energies of 22 transition metals missed by 0.4 eV per atom on average, and a compound carries its elements' errors in proportion.", "The states at the Fermi level are averaged over about 0.1 eV.", "Our list of phases has no other structure of this formula, so none was compared.", "r²SCAN can give a metal moments that are too large, or that the real one lacks, and can choose the wrong order."], "caution": "Some of these results are doubtful; see the notes after them.", "structure": {"cell": {"a": 3.97, "c": 13.921}, "sites": [["Sc", "4e", 0, 0, 0.1639], ["Mn", "4c", 0, 0.5, 0], ["Ge", "4e", 0, 0, 0.3664], ["C", "2a", 0, 0, 0]], "relaxed_in": "r²SCAN", "before_relaxation": {"source": "a calculated one from the Alexandria database", "space_group": "I4/mmm", "cell": {"a": 3.857, "c": 13.753}, "sites": [["Sc", "4e", 0, 0, 0.1673], ["Mn", "4c", 0, 0.5, 0], ["Ge", "4e", 0, 0, 0.3748], ["C", "2a", 0, 0, 0]]}}, "values": {"formation_energy_eV_per_atom": -0.613, "energy_above_hull_meV_per_atom": 0, "cohesive_energy_eV_per_atom": 4.88, "band_gap_eV": 0.0, "states_at_fermi_level_per_eV_per_atom": 0.44, "unenhanced_sommerfeld_coefficient_mJ_per_K2_per_mol_of_atoms": 1.04, "density_g_per_cm3": 5.4, "volume_Å3_per_atom": 15.67, "magnetic_order": "antiferromagnetic", "kind_of_order_is_decided_in_this_method": true, "net_moment_μB_per_formula_unit": 0.0, "dimensions_of_bonding": 3, "is_polar": false, "nearest_neighbours_Å": {"Mn–C": 1.99, "Sc–C": 2.28, "Mn–Ge": 2.72}, "neighbours": {"Sc": "1 C at 2.28 Å, 5 Ge (1 at 2.82 and 4 at 2.84 Å), 4 Mn at 3.02 Å and 4 Sc at 3.69 Å", "Mn": "2 C at 1.99 Å (180° apart), 4 Ge at 2.72 Å, 4 Mn at 2.81 Å and 4 Sc at 3.02 Å", "Ge": "4 Mn at 2.72 Å and 5 Sc (1 at 2.82 and 4 at 2.84 Å)", "C": "4 Mn at 1.99 Å and 2 Sc at 2.28 Å [CMn₄Sc₂ octahedron]"}, "shortest_distances_of_other_pairs_Å": {"Ge–Ge": 3.72}, "lowest_mixture_of_other_formulas": [{"formula": "ScMnGe", "space_group": "Pnma", "share_of_atoms": 0.857, "formation_energy_eV_per_atom": -0.687, "structure_is_by_analogy": true}, {"formula": "C", "share_of_atoms": 0.143}], "energy_above_that_mixture_meV_per_atom": -24}, "notes_on_the_results": {"notes": ["The formation energy is relative to hcp Sc (ferromagnetic in r²SCAN, unlike the real metal; the moments lower that metal by about 40 meV per Sc atom), antiferromagnetic δ-Mn (lower in r²SCAN than its usual form), diamond Ge and graphite.", "The relaxed crystal is itself among the listed phases, one from Alexandria.", "In its magnetic order, a distortion strains the crystal by up to 0.3% and shifts atoms by up to 0.04 Å, which is averaged out in the structure that is given."]}, "run_times": {"relaxation_and_ground_state": ["The learned potential PET-OMat, first guess at the structure, which DFT may not use (7 atoms): 9 s on 4 vCPUs (AMD EPYC).", "r²SCAN single point, 8 runs (spin-polarised): from 6 s (7 atoms, 100 k-points) to 22 s (14 atoms, 144 k-points, light settings) on 4 vCPUs (AMD EPYC), summing to 2.0 min.", "r²SCAN single point, 6 runs (spin-polarised): from 19 s (28 atoms, 72 k-points, light settings) to 84 s (28 atoms, 245 k-points) on 16 vCPUs (AMD EPYC), summing to 3.2 min.", "r²SCAN relaxation, 4 runs (spin-polarised): from 12 s (7 atoms, 400 k-points, 7 steps) to 89 s (28 atoms, 96 k-points, 5 steps) on 16 vCPUs (AMD EPYC), summing to 2.7 min.", "r²SCAN single point with band energies (28 atoms, 245 k-points, bands at 168 k-points, spin-polarised): 2.0 min on 16 vCPUs (AMD EPYC).", "Together these used 2.3 vCPU-hours."]}}